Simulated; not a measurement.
{"formula": "HoAgTe2", "space_group": "P-42_1m", "property": "Seebeck coefficient against doping and temperature", "of": {"carriers": "holes"}, "method": {"name": "Boltzmann equation at a constant relaxation time, on r²SCAN's bands with spin–orbit coupling and without rVV10", "program": "VASP 6.6.1 and BoltzTraP2 26.3.1", "known_error": "In our only tests with gaps over 1 eV in r²SCAN, on three oxides and TiCoSb, whose gaps reach 2.2 eV, it fell short of all 14 measured coefficients, typically by a third."}, "notes": ["The bands are VASP's, with its own PAW files, since our DFT code can't give spin–orbit coupling with the PAW files that we made to hold 4f in the core. So their gap without the coupling can differ from the ground state's.", "BoltzTraP2 interpolated the bands from 176 k-points that symmetry leaves distinct, and misses further points near the edges by about 2 meV.", "Each mass is that of one parabolic band with as many holes and the same conductivity or Seebeck coefficient. Those are of the holes alone, and count the undoped crystal's own among them.", "The values without an axis are for grains of all orientations side by side.", "While one sign of carrier conducts, the coefficient depends on how the relaxation time changes with energy, and not on its length. The second set of values has scattering in proportion to the density of states, which in doped crystals missed measurements by more, nearly always falling short, and sometimes had the wrong sign.", "Doping only moves the Fermi level in the static crystal's bands, which is crude at 10²¹ per cm³. Phonon drag and polarons are left out, and whether the crystal can be so doped or so heated isn't calculated.", "The remaining notes are on the crystal's structure and ground state.", "Ho is calculated as trivalent, with its 4f electrons held in the core, so their moment and levels are left out. Its PAW file is pslibrary's, regenerated with an added f projector that was set by agreement with VASP.", "r²SCAN+rVV10 puts Cu's and Ag's filled d levels too high, so such a compound's gap is typically 0.6 to 1.1 eV too narrow, and can close.", "The ground state's values with spin–orbit coupling are our DFT code's without it, plus the changes that VASP finds in r²SCAN, since our DFT code can't add it with our PAW files that hold 4f electrons in the core."], "caution": "Some of these results are doubtful; see the notes after them.", "values": {"net_doping_per_cm3": [1e+18, 1e+19, 1e+20, 1e+21], "seebeck_coefficient_microvolt_per_K": {"300 K": [394, 221, 100, 36], "600 K": [538, 345, 177, 74], "900 K": [589, 421, 238, 110]}, "seebeck_coefficient_with_scattering_by_density_of_states_microvolt_per_K": {"300 K": [281, 110, 47, -6], "600 K": [417, 229, 93, 2], "900 K": [487, 306, 138, 18]}, "seebeck_coefficient_by_axis_microvolt_per_K": {"a": {"300 K": [387, 215, 99, 37], "600 K": [534, 341, 176, 74], "900 K": [599, 420, 238, 110]}, "c": {"300 K": [415, 238, 102, 34], "600 K": [547, 353, 179, 73], "900 K": [568, 424, 240, 110]}}, "conductivity_over_relaxation_time_1e18_per_ohm_m_s": {"300 K": [0.074, 0.69, 5.7, 43], "600 K": [0.06, 0.59, 5.4, 42], "900 K": [0.055, 0.52, 5.0, 39]}, "conductivity_over_relaxation_time_by_axis_1e18_per_ohm_m_s": {"a": {"300 K": [0.081, 0.74, 5.8, 45], "600 K": [0.062, 0.61, 5.5, 43], "900 K": [0.056, 0.54, 5.1, 40]}, "c": {"300 K": [0.06, 0.59, 5.5, 41], "600 K": [0.055, 0.54, 5.2, 39], "900 K": [0.052, 0.49, 4.8, 37]}}, "undoped_seebeck_coefficient_microvolt_per_K": {"600 K": 127, "900 K": 64}, "undoped_seebeck_coefficient_with_scattering_by_density_of_states_microvolt_per_K": {"600 K": 455, "900 K": 270}, "undoped_seebeck_coefficient_by_axis_microvolt_per_K": {"a": {"600 K": 414, "900 K": 282}, "c": {"600 K": -245, "900 K": -204}}, "undoped_conductivity_over_relaxation_time_1e18_per_ohm_m_s": {"600 K": 0.00025, "900 K": 0.014}, "undoped_conductivity_over_relaxation_time_by_axis_1e18_per_ohm_m_s": {"a": {"600 K": 0.00022, "900 K": 0.012}, "c": {"600 K": 0.00033, "900 K": 0.019}}, "undoped_carriers_of_each_sign_per_cm3": {"600 K": 2400000000000000.0, "900 K": 1.5e+17}, "fermi_level_below_the_valence_band_top_eV": {"300 K": [-0.04, 0.02, 0.13, 0.39], "600 K": [-0.17, -0.05, 0.1, 0.37], "900 K": [-0.32, -0.14, 0.05, 0.34]}, "conductivity_mass_in_electron_masses": {"300 K": [0.38, 0.41, 0.49, 0.65], "600 K": [0.47, 0.48, 0.52, 0.68], "900 K": [0.54, 0.54, 0.57, 0.72]}, "seebeck_mass_in_electron_masses": {"300 K": [0.46, 0.54, 0.78, 1.2], "600 K": [0.71, 0.73, 0.84, 1.3], "900 K": [0.87, 0.88, 0.96, 1.3]}, "highest_power_factor_over_relaxation_time_1e10_W_per_m_K2_s": {"300 K": 5.9, "600 K": 23, "900 K": 47}, "doping_at_that_power_factor_per_cm3": {"300 K": 2e+20, "600 K": 1e+21, "900 K": 1e+21}, "seebeck_coefficient_at_that_power_factor_microvolt_per_K": {"300 K": 70, "600 K": 74, "900 K": 110}, "with_a_coefficient_of_at_least_100_microvolt_per_K": {"highest_power_factor_over_relaxation_time_1e10_W_per_m_K2_s": {"300 K": 5.7, "600 K": 21}, "doping_at_that_power_factor_per_cm3": {"300 K": 1e+20, "600 K": 4e+20}, "seebeck_coefficient_at_that_power_factor_microvolt_per_K": {"300 K": 100, "600 K": 101}}, "gap_of_these_bands_eV": 1.01}, "structure": {"cell": {"a": 7.072, "c": 4.604}, "sites": [["Ag", "2a", 0, 0, 0], ["Ho", "2c", 0, 0.5, 0.1961], ["Te", "4e", 0.2028, 0.7028, 0.7096]], "relaxed_in": "r²SCAN+rVV10", "starting_structure": "a calculated one from the Materials Project"}, "ground_state": {"method": "r²SCAN+rVV10", "program": "our DFT code", "energy_above_hull_meV_per_atom": 0, "magnetic_order_without_4f_moments": "none"}, "notes_on_the_results": {"notes": ["The undoped crystal's own electrons and holes change the coefficient by 10 μV/K or more up to 10¹⁸ per cm³ at 900 K, and the second set's often at heavier doping and lower temperature too. Those values hang on the gap, and on giving electrons and holes the same relaxation time. r²SCAN usually makes a gap too narrow. In our DFT code and without spin–orbit coupling, HSE06 gives these bands a gap of 1.42 eV.", "The bands have a gap of 1.01 eV, against a gap of 1.08 eV without spin–orbit coupling. The 4f electrons of Ho are held in the core. That leaves out their moments, which would scatter the carriers, and their levels, which may lie in the gap and trap them.", "Within 0.3 eV of their top, the valence bands have maxima at Γ (one valley), at Γ (one valley, 0.06 eV lower) and at a point near k = (0.03, 0.03, 0) (one valley, in one spin–orbit branch, 0.18 eV lower). Here k is in the reciprocal axes of the conventional cell. Valleys with a barrier of under 15 meV between them count as one. Where the coupling parts the spins, a valley that is named for a point may lie beside it.", "The undoped values hang on the gap, and the coefficient above all on the assumption that electrons and holes have the same relaxation time. At 600 K they hold only for a perfect crystal, since a real one's defects can outnumber so few carriers. At 300 K the gap is too wide for the sums to give them.", "The highest power factor is sought among the dopings of 10¹⁷ to 10²¹ per cm³ that give the coefficient the carriers' own sign, and leave the Fermi level within 0.5 eV of the gap. At 600 and 900 K it is still rising at one of those limits. At 300 and 600 K its coefficient is under 100 μV/K in size, so the carriers' own conduction of heat would leave a poor thermoelectric.", "The remaining notes are on the crystal's structure and ground state.", "Learned potentials relaxed some other structures of this formula and put them higher, and DFT didn't calculate them, so one may still be lower."]}, "run_times": {"this_property": ["VASP, r²SCAN single point, 2 runs (8 atoms): 58 s (24 k-points, light settings) and 2.0 min (90 k-points) on 4 vCPUs (AMD EPYC).", "VASP, r²SCAN single point with band energies (8 atoms, 48 k-points, bands at 67 k-points): 5.8 min on 4 vCPUs (Intel Xeon).", "VASP, r²SCAN+SOC single point with band energies, 4 runs (8 atoms, 48 k-points): from 6.8 min (bands at 18 k-points) to 20 min (bands at 81 k-points) on 16 vCPUs, summing to 47 min.", "BoltzTraP2, band interpolation and Boltzmann transport (8 atoms, 18 bands, 176 irreducible k-points): 9 s on 4 vCPUs (AMD EPYC).", "BoltzTraP2, band interpolation and search for valleys (8 atoms, 18 bands, 176 irreducible k-points): 8 s on 4 vCPUs (AMD EPYC).", "Together these used 13 vCPU-hours."]}}